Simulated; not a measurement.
{"subject": "A step of wet etching: the Si–Ge bond of SiH₂(GeH₃)–GeH₃, attacked in water by HCl, with 3 further water molecules", "context": "The cluster is a free molecule that stands for one site of SiGe, with no lattice to hold it. The etchant is met in hydrochloric acid and the SC-2 clean. Clusters and etchants are crossed systematically, so this needn't be a workable etch, and one step's rate isn't a film's etch rate.", "cluster_smiles": "[GeH3][SiH2:1][GeH3:2]", "etchant_smiles": "[ClH:3]", "numbered_atoms": "1 is the centre, 2 leaves it, and 3 or an atom like it attacks. Protons on N, O, S and halogens are free to move, so the names are of the starting forms.", "total_charge": 0, "method": {"search": "A learned potential (OrbMol-v2), with a correction for the solvent that we fitted to DFT, searched at random for the complexes, intermediates and saddles, with protons passing directly or by way of the other molecules. It kept only paths on which the named etchant breaks the named bond, though a water may bind the centre too, and which leave the cluster's other bonds whole. So an attack by another of the molecules, on another bond or on a capping group may be faster. Most of that search ran on a quicker network that we taught to copy the potential, which then refined the lowest. All structures are closed shells, so no path by way of radicals, or of the solid's own electrons and holes, was searched.", "structures_and_vibrations": "B3LYP-D4 in PySCF, in a C-PCM continuum of water with SMD's radii (but at least 2 Å for metals), then converged the lowest candidates, followed each saddle downhill to both its ends by relaxations in short steps, and gave the vibrations, by differences of its forces. Its basis is def2-SVP on H to F, and def2-TZVP on heavier atoms without the main groups' f functions, with diffuse functions on N, chalcogens and halogens. Every structure, vibration and energy here is from DFT or beyond. ", "energies": "Final energies are single points by PySCF, in the def2-TZVPD basis with density fitting, in SMD's continuum of water at 25 °C, with SMD18's radii for Br and I and at least 2 Å for each metal. Elements past Kr have def2's scalar-relativistic core potentials, and there is no other relativity, no spin–orbit coupling and no counterpoise correction. The second continuum is C-PCM, with 1.2 times the van der Waals radii (1.32 Å for H, and at least 2.4 Å for metals) and no surface tensions. The values in a vacuum are on the same structures. There most ions with two or more negative charges don't bind their last electrons, which only the basis holds in. CCSD(T) is a composite estimate of its basis limit in a vacuum, with ωB97M-V's solvation energy added: Hartree–Fock in quadruple zeta, MP2's correlation extrapolated from triple and quadruple zeta (both by PySCF), and Psi4's DLPNO-CCSD(T) less its local MP2 in triple zeta, with its normal cut-offs, but for a tight one on pairs and looser ones on triples. The bases are jun-cc-pV(n+d)Z for H, B to F and Al to Cl, cc-pwCVnZ for the d block, and aug-cc-pwCVnZ less its highest diffuse shell for the heavier p block, with core potentials from Cu on. The d block's outer cores and the heavier p block's d shells are correlated, and other cores are frozen. On 14 small reactions of ours, the local approximation was 0.014 eV (0.6% of their mean size) from canonical CCSD(T) on average, and at most 0.04 eV (3%), and bound every complex a little too weakly.", "charges_and_bond_orders": "Charges, Wiberg's bond orders (both in intrinsic atomic orbitals) and frontier levels are ωB97M-V's in SMD. Atoms are numbered by their lines in that point's own structure, and angles are in degrees.", "free_energies": "A free energy adds to each method's energy the zero-point and thermal terms of a rigid rotor and harmonic oscillator, with Grimme's free-rotor entropy for soft modes, at 1 mol/L. Each state is the lowest arrangement that was found for it, with no symmetry number or entropy of conformers, so values are for one bond. Changes of conformer and of hydrogen bonds, the moves of protons away from an intermediate's centre or within the reactants' and products' complexes, and a metal's uptake of water are all taken to be fast.", "barriers_and_rates": "The barrier is the largest rise in free energy along the path, from the separate reactants, their complex, or any intermediate that is reached before that rise's top. B3LYP-D4, with estimated thermal terms, judges which minima off the path are so reached. But where such a minimum seemed deep enough to raise the barrier, and its way in lay within about 30 kJ/mol of that top, ωB97M-V at 25 °C settles it for all methods. Every method's barrier is along the path that is lowest by ωB97M-V, which needn't be its own lowest. Rates are Eyring's, with no tunnelling or recrossing. The continuum is that of pure water at 25 °C at every temperature, which is a rough stand-in for a hot or concentrated bath, and its own entropy is counted in the energy. Bringing molecules together costs a gas's entropy here, so a barrier from the separate reactants probably grows too fast with temperature, by roughly 15 kJ/mol in 100 K, and these rates give no reliable activation energy."}, "known_errors": "These calculations missed their check against measurements, in every method. On 31 measured rates of molecules in water, ωB97M-V's barriers are 13 kJ/mol (17%) off on average, which is over a hundredfold in rate. It orders 49 of 53 clearly different pairs of molecules' rates rightly, but its differences are about as far off as the measured ones are large. Against 19 etch rates of Si, Ge and their compounds, each taken as one site's barrier, it's 27 kJ/mol (30%) off, and orders only 16 of 21 clear pairs rightly, so it doesn't predict selectivities. Its 22 activation energies are 30 kJ/mol (51%) too low on average. No molecule tested an oxidation, fluoride's attack on Si, or any bond of Si or Ge but Si–O, and nothing tested HfO₂, ZrO₂, a low-k film or any III–V compound but AlN. For bonds of Ge, ωB97M-V rightly makes SiGe slower than Si in TMAH, but with a barrier 40 kJ/mol (46%) too high. That of Ge in H₂O₂ is 57 (83%) too high, which wrongly makes it slower than Si there, though it really etches far faster. In our own tests, three new searches in place of the one, with an earlier and less thorough way of following them up, moved 102 barriers by 4 kJ/mol (6%) on average, 13 of them by over 10, and by at most 26. Converging and vibrating the structures again in a triple-zeta basis on every atom moved 21 smaller cases' barriers by 1.2 kJ/mol (1.4%) on average, and by at most 4. The forces leave out the grid's response. Adding it, on a finer grid, moved 34 structures' free energies by 0.3 kJ/mol on average (0.4% of a typical barrier), and by at most 3.", "separate_reactants": {"about": "The zero of every level is the cluster alone at 1 mol/L, and the etchant together with its waters at 1 mol/L, each in the continuum. That leaves out the coming together of Cl⁻ and H₃O⁺ from a dilute bath, whose free energy is +22 kJ/mol by ωB97M-V at 1 mol/L, from three waters round each.", "cluster": {"centre": "Si2", "centre's_charge": 0.28, "centre's_neighbours": [{"atoms": "Si2–Ge3", "group": "GeH₃, which leaves", "length_ang": 2.39, "bond_order": 1.0, "charge": 0.23}, {"atoms": "Si2–Ge1", "group": "GeH₃", "length_ang": 2.391, "bond_order": 1.0, "charge": 0.23, "angle_from_the_leaving_atom": 111}, {"atoms": "Si2–H7", "group": "H", "length_ang": 1.488, "bond_order": 0.96, "charge": -0.12, "angle_from_the_leaving_atom": 110}, {"atoms": "Si2–H8", "group": "H", "length_ang": 1.488, "bond_order": 0.96, "charge": -0.12, "angle_from_the_leaving_atom": 109}], "highest_filled_eV": -9.557, "lowest_empty_eV": 1.316}, "etchant_with_its_waters": {"molecules": "Cl⁻ + H₃O⁺ + 2 H₂O", "highest_filled_eV": -9.665}}, "mechanism": "direct: no adduct of the new group was found to lie on the path", "lowest_path_found": [{"point": "the reactants' complex", "molecules": "Ge₂SiH₈ + Cl⁻ + H₃O⁺ + 2 H₂O", "free_energy_at_25_C_kJ_per_mol": {"ωB97M-V": 31.9, "PBE0-D3(BJ)": 30.4, "r²SCAN-D4": 33.0, "LC-ωPBE-D3(BJ)": 30.1, "ωB97M-V in C-PCM": 48.9}, "energy_without_thermal_terms_by_ωB97M-V_kJ_per_mol": -20.8, "centre": "Si2", "centre's_charge": 0.28, "centre's_neighbours": [{"atoms": "Si2–Ge3", "group": "GeH₃, which leaves", "length_ang": 2.392, "bond_order": 1.0, "charge": 0.23}, {"atoms": "Si2–Ge1", "group": "GeH₃", "length_ang": 2.39, "bond_order": 1.0, "charge": 0.23, "angle_from_the_leaving_atom": 109}, {"atoms": "Si2–H11", "group": "H", "length_ang": 1.488, "bond_order": 0.96, "charge": -0.11, "angle_from_the_leaving_atom": 110}, {"atoms": "Si2–H12", "group": "H", "length_ang": 1.485, "bond_order": 0.96, "charge": -0.12, "angle_from_the_leaving_atom": 110}]}, {"point": "held point 1", "what": "No lower saddle was found for this part, in which Si2–Cl4 forms and Si2–Ge3 breaks. In its place this is the structure relaxed with Si2–Ge3 held apart, from which DFT falls to the bonded side when it's let go.", "force_left_on_that_bond_eV_per_ang": 0.04, "free_energy_at_25_C_kJ_per_mol": {"ωB97M-V": 111.2, "PBE0-D3(BJ)": 118.2, "r²SCAN-D4": 118.8, "LC-ωPBE-D3(BJ)": 123.1, "ωB97M-V in C-PCM": 117.9}, "energy_without_thermal_terms_by_ωB97M-V_kJ_per_mol": 83.6, "centre": "Si2", "centre's_charge": 0.64, "centre's_neighbours": [{"atoms": "Si2–Ge3", "group": "GeH₃, which leaves", "length_ang": 3.909, "bond_order": 0, "charge": -0.31}, {"atoms": "Si2–Ge1", "group": "GeH₃", "length_ang": 2.389, "bond_order": 0.98, "charge": 0.23, "angle_from_the_leaving_atom": 80}, {"atoms": "Si2–Cl4", "group": "Cl", "length_ang": 2.115, "bond_order": 0.84, "charge": -0.39, "hydrogen_bonds_accepted": 0, "angle_from_the_leaving_atom": 158}, {"atoms": "Si2–H11", "group": "H", "length_ang": 1.48, "bond_order": 0.93, "charge": -0.14, "angle_from_the_leaving_atom": 90}, {"atoms": "Si2–H12", "group": "H", "length_ang": 1.479, "bond_order": 0.93, "charge": -0.13, "angle_from_the_leaving_atom": 54}], "other_imaginary_modes_counted_as_real_per_cm": ["72i", "59i", "21i"]}, {"point": "intermediate 1", "what": "an intermediate with the bond broken and a new group on the centre", "molecules": "GeSiH₅Cl + GeH₃⁻ + H₃O⁺ + 2 H₂O", "free_energy_at_25_C_kJ_per_mol": {"ωB97M-V": 107.5, "PBE0-D3(BJ)": 114.5, "r²SCAN-D4": 116.7, "LC-ωPBE-D3(BJ)": 120.1, "ωB97M-V in C-PCM": 121.3}, "energy_without_thermal_terms_by_ωB97M-V_kJ_per_mol": 72.8, "centre": "Si2", "centre's_charge": 0.63, "centre's_neighbours": [{"atoms": "Si2–Ge3", "group": "GeH₃, which leaves", "length_ang": 3.773, "bond_order": 0, "charge": -0.28}, {"atoms": "Si2–Ge1", "group": "GeH₃", "length_ang": 2.389, "bond_order": 0.98, "charge": 0.23, "angle_from_the_leaving_atom": 80}, {"atoms": "Si2–Cl4", "group": "Cl", "length_ang": 2.131, "bond_order": 0.81, "charge": -0.4, "hydrogen_bonds_accepted": 0, "angle_from_the_leaving_atom": 161}, {"atoms": "Si2–H11", "group": "H", "length_ang": 1.479, "bond_order": 0.93, "charge": -0.13, "angle_from_the_leaving_atom": 90}, {"atoms": "Si2–H12", "group": "H", "length_ang": 1.475, "bond_order": 0.93, "charge": -0.13, "angle_from_the_leaving_atom": 59}], "imaginary_modes_counted_as_real_per_cm": ["10i"]}, {"point": "saddle 1", "what": "Between the two ends of its descents, H20 moves from O6 to Ge3.", "unstable_mode_per_cm": "299i", "that_mode_mostly_changes": ["Ge3–H20", "O6–H20"], "free_energy_at_25_C_kJ_per_mol": {"ωB97M-V": 105.7, "PBE0-D3(BJ)": 112.5, "r²SCAN-D4": 113.1, "LC-ωPBE-D3(BJ)": 116.5, "ωB97M-V in C-PCM": 114.4}, "energy_without_thermal_terms_by_ωB97M-V_kJ_per_mol": 75.7, "note": "By ωB97M-V, with the thermal terms, it lies under a neighbouring minimum, and so is no barrier from that side.", "centre": "Si2", "centre's_charge": 0.63, "centre's_neighbours": [{"atoms": "Si2–Ge3", "group": "GeH₃, which leaves", "length_ang": 3.793, "bond_order": 0, "charge": -0.23}, {"atoms": "Si2–Ge1", "group": "GeH₃", "length_ang": 2.389, "bond_order": 0.98, "charge": 0.22, "angle_from_the_leaving_atom": 80}, {"atoms": "Si2–Cl4", "group": "Cl", "length_ang": 2.127, "bond_order": 0.81, "charge": -0.4, "hydrogen_bonds_accepted": 0, "angle_from_the_leaving_atom": 162}, {"atoms": "Si2–H11", "group": "H", "length_ang": 1.479, "bond_order": 0.93, "charge": -0.13, "angle_from_the_leaving_atom": 89}, {"atoms": "Si2–H12", "group": "H", "length_ang": 1.476, "bond_order": 0.93, "charge": -0.13, "angle_from_the_leaving_atom": 59}], "other_changing_bonds": [{"atoms": "Ge3–H20", "length_ang": 1.993, "bond_order": 0.39}, {"atoms": "O6–H20", "length_ang": 1.127, "bond_order": 0.51}]}, {"point": "the products' complex", "molecules": "GeSiH₇OCl + GeH₄ + 2 H₂O", "free_energy_at_25_C_kJ_per_mol": {"ωB97M-V": -19.1, "PBE0-D3(BJ)": 3.3, "r²SCAN-D4": 1.8, "LC-ωPBE-D3(BJ)": -13.8, "ωB97M-V in C-PCM": -16.3}, "energy_without_thermal_terms_by_ωB97M-V_kJ_per_mol": -55.7, "centre": "Si2", "centre's_charge": 0.72, "centre's_neighbours": [{"atoms": "Si2–Ge3", "group": "GeH₄, which leaves", "length_ang": 4.235, "bond_order": 0, "charge": 0.39}, {"atoms": "Si2–Ge1", "group": "GeH₃", "length_ang": 2.387, "bond_order": 0.97, "charge": 0.19}, {"atoms": "Si2–Cl4", "group": "Cl", "length_ang": 2.353, "bond_order": 0.52, "charge": -0.6, "hydrogen_bonds_accepted": 0}, {"atoms": "Si2–O6", "group": "OH₂", "length_ang": 1.979, "bond_order": 0.36, "charge": -0.73, "hydrogen_bonds_accepted": 0}, {"atoms": "Si2–H11", "group": "H", "length_ang": 1.475, "bond_order": 0.92, "charge": -0.14}, {"atoms": "Si2–H12", "group": "H", "length_ang": 1.474, "bond_order": 0.92, "charge": -0.15}]}], "barrier": {"at_25_C_kJ_per_mol": {"ωB97M-V": 111.2, "PBE0-D3(BJ)": 118.2, "r²SCAN-D4": 118.8, "LC-ωPBE-D3(BJ)": 123.1, "ωB97M-V in C-PCM": 121.3}, "range_over_the_methods_kJ_per_mol": 11.9, "that_range_as_percent_of_ωB97M-V's_barrier": 11, "by_ωB97M-V_it_runs": "from the separate reactants to held point 1", "its_parts_by_ωB97M-V_kJ_per_mol": {"energy_in_a_vacuum": 81.2, "the_continuum": 2.4, "zero_point_energy": -10.1, "thermal_enthalpy": 9.1, "minus_T_times_entropy": 28.6}, "the_same_rise_by_the_structures'_B3LYP-D4_kJ_per_mol": 123.0}, "rates": [{"celsius": 25, "barrier_by_ωB97M-V_kJ_per_mol": 111.2, "log10_of_the_rate_per_second_with_1_mol_per_L_of_etchant_with_its_parts_together": {"ωB97M-V": -6.7, "PBE0-D3(BJ)": -7.9, "r²SCAN-D4": -8.0, "LC-ωPBE-D3(BJ)": -8.8, "ωB97M-V in C-PCM": -8.4}}, {"celsius": 80, "barrier_by_ωB97M-V_kJ_per_mol": 118.1, "log10_of_the_rate_per_second_with_1_mol_per_L_of_etchant_with_its_parts_together": {"ωB97M-V": -4.6, "PBE0-D3(BJ)": -5.6, "r²SCAN-D4": -5.7, "LC-ωPBE-D3(BJ)": -6.4, "ωB97M-V in C-PCM": -6.1}}], "net_reaction": {"about": "That bond's reaction with the neutral reagent, between separate molecules in the continuum with no explicit water, each at 1 mol/L but for water, which is pure. Against eight measured equilibria, ωB97M-V's net reactions are 28 kJ/mol (109%) too favourable for the four in which HF replaces a borate's OH, and 6 (47%) off on average for the rest.", "smiles": "Cl + [GeH3][SiH2][GeH3] >> Cl[SiH2][GeH3] + [GeH4]", "free_energy_at_25_C_kJ_per_mol": {"ωB97M-V": -70.3, "PBE0-D3(BJ)": -58.9, "r²SCAN-D4": -64.9, "LC-ωPBE-D3(BJ)": -62.7, "CCSD(T)": -66.2, "ωB97M-V in C-PCM": -66.9}, "energy_without_thermal_terms_by_ωB97M-V_kJ_per_mol": -66.8}, "starts_in_the_search": 9673, "doubts": ["Some of these results are doubtful; see the notes after them."], "series": ["Si–GeH₃, with H or GeH₃ on the centre, in which what changes is the number of GeH₃ groups on the centre", "Si(GeH₃)–GeH₃, with H or OH on the centre, in which what changes is the number of OH groups on the centre", "Si(GeH₃)–GeH₃, with H or F on the centre, in which what changes is the number of F groups on the centre", "MH₂ with two M′H₃ groups, one of which leaves, in which what changes is the elements M and M′", "SiH₂(GeH₃)–GeH₃ with each etchant"], "structures_ang": {"the separate cluster": ["Ge -1.961 -0.333 0.190", "Si 0.163 0.576 0.803", "Ge 1.845 -0.081 -0.761", "H -2.370 0.162 -1.212", "H -1.897 -1.874 0.157", "H -3.062 0.081 1.189", "H 0.534 0.108 2.167", "H 0.075 2.062 0.844", "H 1.973 -1.617 -0.805", "H 3.225 0.506 -0.394", "H 1.476 0.410 -2.177"], "the reactants' complex": ["Ge 0.310 -0.089 -2.767", "Si -1.030 1.153 -1.226", "Ge -2.623 -0.311 -0.206", "Cl 1.793 2.098 2.600", "O -0.221 -0.226 2.728", "O 0.900 -1.558 0.919", "O 2.543 0.221 0.281", "H -0.524 -0.478 -4.006", "H 0.806 -1.391 -2.105", "H 1.539 0.711 -3.246", "H -1.735 2.255 -1.935", "H -0.168 1.758 -0.179", "H -3.879 -0.468 -1.088", "H -2.005 -1.711 -0.007", "H -3.065 0.210 1.180", "H 0.305 -1.768 0.176", "H -1.114 0.089 2.510", "H 2.382 0.887 1.005", "H 0.347 -1.048 1.657", "H 1.618 -0.860 0.586", "H 3.466 -0.060 0.387", "H 0.356 0.586 2.736"], "held point 1": ["Ge -2.348 0.513 -2.023", "Si -2.337 1.156 0.278", "Ge -0.380 -2.219 0.506", "Cl -3.934 2.516 0.553", "O 1.386 0.303 -0.250", "O 1.621 1.816 1.858", "O 3.709 -0.674 -0.928", "H -3.458 -0.527 -2.258", "H -2.650 1.765 -2.871", "H -0.994 -0.075 -2.452", "H -1.119 1.892 0.683", "H -2.602 0.050 1.223", "H -0.866 -2.497 1.991", "H -1.757 -2.550 -0.212", "H 0.308 -3.631 0.260", "H 2.300 -0.066 -0.492", "H 0.761 -0.535 0.011", "H 4.454 -0.122 -0.638", "H 0.765 2.246 2.022", "H 1.484 0.877 0.584", "H 3.861 -1.536 -0.508", "H 1.795 1.299 2.663"], "intermediate 1": ["Ge 1.870 0.506 0.631", "Si 1.898 -1.663 -0.370", "Ge -0.655 0.033 -2.569", "Cl 2.766 -2.916 1.119", "O -1.343 2.587 1.159", "O -2.108 0.277 0.233", "O -1.176 -1.562 1.826", "H 3.330 0.886 0.958", "H 1.257 1.591 -0.269", "H 1.082 0.441 1.954", "H 2.808 -1.788 -1.528", "H 0.586 -2.281 -0.640", "H -0.399 1.308 -3.485", "H -1.043 -0.966 -3.744", "H 0.877 -0.404 -2.469", "H -1.869 3.321 0.803", "H -1.816 1.183 0.594", "H -1.823 -1.821 2.503", "H -1.738 -0.439 0.854", "H -1.644 0.166 -0.730", "H -0.438 2.752 0.847", "H -0.420 -1.210 2.323"], "saddle 1": ["Ge 1.589 0.956 1.005", "Si 2.173 -1.151 0.041", "Ge -0.147 0.204 -2.637", "Cl 2.927 -2.298 1.666", "O -2.034 2.293 0.905", "O -2.107 -0.080 -0.227", "O -1.172 -1.924 1.413", "H 2.876 1.571 1.593", "H 0.979 1.939 -0.008", "H 0.590 0.720 2.152", "H 3.294 -1.088 -0.922", "H 1.057 -1.958 -0.489", "H 1.392 0.013 -2.282", "H 0.001 1.589 -3.394", "H -0.176 -0.739 -3.911", "H -2.202 2.271 1.861", "H -2.074 0.811 0.249", "H -0.813 -2.677 0.917", "H -1.737 -0.782 0.398", "H -1.410 0.003 -1.110", "H -1.125 2.626 0.823", "H -1.882 -2.301 1.957"], "the products' complex": ["Ge -0.877 -0.044 1.758", "Si 0.795 1.277 0.681", "Ge 2.028 -2.699 -0.094", "Cl 2.167 1.203 2.592", "O -0.567 -0.766 -2.393", "O -0.243 1.467 -0.993", "O -2.671 2.457 -0.537", "H -1.594 0.816 2.824", "H -0.259 -1.257 2.481", "H -1.953 -0.562 0.776", "H 0.729 2.747 0.785", "H 1.850 0.643 -0.129", "H 0.504 -2.483 -0.125", "H 2.659 -2.060 -1.343", "H 2.325 -4.210 -0.083", "H -3.035 1.992 0.234", "H 0.068 -0.839 -3.123", "H -1.155 1.860 -0.863", "H -0.361 0.629 -1.533", "H -0.359 -1.516 -1.811", "H 2.606 -2.048 1.172", "H -2.658 3.392 -0.277"]}, "notes_on_the_results": {"doubts": ["The highest point of the climb is held point 1, and no saddle, so the barrier is only a rough one."]}, "run_times": ["search by a learned potential (OrbMol-v2) plus a model of solvation, 3 runs (11 to 22 atoms): 15 to 1,607 s each on 16 vCPUs (AMD EPYC, Intel Xeon).", "convergence of saddles, with the descents to their ends, by B3LYP-D4 in C-PCM water, in PySCF, 6 runs (22 atoms): 418 to 1,668 s each on 8 vCPUs (AMD EPYC, Intel Xeon).", "relaxation of the lowest candidates by B3LYP-D4 in C-PCM water, in PySCF, 4 runs (22 atoms): 98 to 447 s each on 8 vCPUs (AMD EPYC, Intel Xeon).", "vibrations by B3LYP-D4 in C-PCM water, in PySCF, 5 runs (22 atoms): 444 to 651 s each on 16 vCPUs (AMD EPYC).", "relaxation of the lowest candidates by B3LYP-D4 in C-PCM water, in PySCF, 5 runs (2 to 11 atoms): 16 to 324 s each on 4 vCPUs (AMD EPYC).", "vibrations by B3LYP-D4 in C-PCM water, in PySCF, 5 runs (2 to 11 atoms): 7 to 201 s each on 4 vCPUs (AMD EPYC).", "search by a learned potential (OrbMol-v2) plus a model of solvation, 3 runs (2 to 8 atoms): 9 to 17 s each on 4 vCPUs (AMD EPYC).", "def2-TZVPD single points in PySCF, in four functionals in SMD water, and in ωB97M-V also in C-PCM and a vacuum, 10 runs (2 to 22 atoms): 9 to 606 s each on 4 vCPUs (AMD EPYC, Intel Xeon)."]}